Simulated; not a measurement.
{"film": "Ni", "face": "Ni(111)", "precursor": "Ni(Me-amd)2", "co_reactants": ["CH3CH2OH"], "abbreviations": {"HMe-amd": "N,N'-dimethylacetamidine, C4H10N2", "Me-amd": "N,N'-dimethylacetamidinate, C4H9N2"}, "about": "A calculated cycle of thermal atomic layer deposition (ALD), in growth on one face of the film itself, so it says nothing of nucleation on another material. Its values are calculated, and use a measurement only where they say so. The precursor and the process may never have been tried, and volatility wasn't calculated. * marks an adsorbed species, (g) a gas and (s) a solid. Formulas show which atoms are joined, and no multiple bonds.", "caveat": "In rev-vdW-DF2's tests of this slab with Cl, CO and an adatom, a finer k-mesh than the energies' moved an energy of adsorption by up to 0.01 eV (0.8%), a wider cell (where the site was the same) by 0.007 eV (0.4%), and more held layers by 0.01 eV (0.6%), where the percentages are of those energies' mean size. r²SCAN+rVV10 makes the clean slab a stronger magnet than rev-vdW-DF2 does (0.81 μB an atom against 0.65), and can stand apart on it: counted from CH₄ and H₂, it puts a C atom 0.48 eV higher, against at most 0.13 on the pure metals without spin.", "series": ["Thermal ALD on Ni(111) with CH3CH2OH, in which the metal's precursor changes", "Thermal ALD on Ni(111) from Ni(Me-amd)2, in which the co-reactant changes", "Thermal ALD from Ni(Me-amd)2 and CH3CH2OH, in which the film or its face changes"], "conditions": "Ni(Me-amd)2 at 10 Pa for 2 s, then CH3CH2OH at 100 Pa for 10 s, each followed by 5 s in vacuum.", "method": {"slab": "The slab was cut from the crystal at rev-vdW-DF2's lattice (a = 3.497 Å), and is 6.1 Å thick, with its lowest 50% of atoms held. It's a magnet in rev-vdW-DF2, with up to 0.7 μB on an atom, and the learned potentials that proposed its structures take no spin.", "dft": "Plane-wave PAW DFT in our DFT code. Each adsorbed fragment and each step was calculated alone on a slab about 11 to 14 Å wide. Learned potentials proposed poses and paths, and rev-vdW-DF2 gave the structures and the adsorbates' harmonic vibrations. r²SCAN+rVV10, optB88-vdW and RPBE are single points on those. optB88-vdW is close kin to rev-vdW-DF2, so their agreement shows little. RPBE has no dispersion, and can leave a molecule unbound on those structures, which acts as a false barrier to its landing, so its kinetics means little for bulky precursors.", "network": "The steps were listed by rule: the loss of each ligand, the scissions of small fragments, chosen transfers of H and of ligands, and the ways to volatile products. A step outside that list may be faster. A metal complex or silane that any of our cycles doses is taken only in the pose in which it lands, even where a step makes it on the face. Some have a form that is lower by 0.2 to about 2 eV, so such a step can be far too slow. A larger ligand breaks down only by the one or two routes that a rough search with the learned potential PET-MAD found easiest, and takes H in one order. That choice matters: for one Ru precursor, adding other cycles' carbon fragments cut the growth 7 to 600 times, and the precursor's own deposition thousands of times.", "rates": "Harmonic transition-state theory, on the adsorbates' own modes less a saddle's lowest, with those under 50 cm⁻¹ raised to that, and ideal gases with their full entropy. There's no tunnelling, and equivalent paths count once. Diffusion and a molecule's landing in its adsorbed state are assumed to have no barrier. An atom joins or leaves a solid, with no barrier, as a bare adatom. On a flat face a lone one usually lies well above the solid, so the last ligand may leave more easily at a real step or island. A metal atom can also do so with one of the face's O, as at a kink, and in a further run with one halogen. Either can give etching, which may or may not be real. Where DFT's layers of a compound film's own elements, or of Al or Zn, gather into islands, atoms also pass straight between those and the solids, which can speed etching as well as growth, though a step's values are a lone adatom's. Other atoms first have to leave theirs.", "simulation": "Our own mean-field rate equations, with 15 sites a nm² and nothing fitted to measurements, ran from the clean face for up to 100 cycles. Residues can go on building up for thousands, so even a growth that isn't marked as still changing may later fall, or stop. By-products never return, one with a metal, Si or B but no C or H leaves no faster than its vapour pressure in that functional allows (where it isn't also a reactant, and the calculated solids and 100 Pa of O2 can make it up; RPBE's is often many powers of ten above the others', and can give false etching), and the face keeps its structure. In a cycle, residues stay on top and block the face, and a solid that their chemical potentials favour is only noted. The precursor was also run by itself, on the steps that all its cycles on this face share, and once more with its metal's carbides, nitrides, oxides and phosphides free to grow and one atomic layer of the film within reach. Any carbon of its own can also become graphite, with no barrier, in a third such run, and in no other. In those three its own O, and its N except on a nitride, are crowded as its other fragments are. No other solid has a surface of its own, so the model can miss the growth of an oxide that ends a real window. The cycles ended sooner only where they repeated exactly, or were very slow to integrate. Any others are marked as still changing if their deposit varied by over 5% plus 0.005 atoms a nm² in the last 30, unless they swing. A swing's mean can depend on the time steps. Bare foreign adatoms that are under 1e-20 a site name no solid, unless the face also holds islands of them, or bare carbon chains.", "crowding": "A fragment's binding weakens as in DFT's layers of it, or of one with the same two or more atoms other than H, and steeply beyond the densest, which a small cell can make too sharp for a large ligand. Any other, and NH3, is raised by the layer's spreading pressure times its van der Waals footprint, and if it's volatile by at most its binding. Any attraction in DFT's layers is left out, unless single atoms gather into islands. A gas with a calculated vapour pressure counts as volatile above 1e-4 Pa, a sharp switch that can itself start or stop the growth. Only this cycle's own layers lend their curves, so another cycle on this face may crowd the same fragment differently. A molecule that may lie on top of the layer takes almost no room, so one that evaporates slowly can pile up past a layer. A metal complex's saddle is raised as its reactants are, and any other by the mean of its two sides. There are no hydrogen bonds between unlike species, so NH3 and H2O are hindered too much. In 5678 of our rev-vdW-DF2 calculations of a fragment or a saddle in a layer of another, made after this rule was chosen, the mean rise was 0.52 eV, and 0.80 eV by this rule, whose mean error was 0.50 eV (77% of the rises' mean size). 40% of those layers were of O, CO, Cl or F, and 75% on pure metals. A full layer can jam, since a step's products need their whole size in it, which can give a false lack of growth. Growth can be very sensitive to those sizes: making one residue 7% smaller cut one cycle's a hundredfold, and giving fragments that differ only in H their own sizes, in place of one, moved some onsets by over 200 K, in several functionals alike. The model also assumes that H crowds only H, that bare metal atoms crowd only each other, that a co-reactant's own O, N, halogen, Si, B, Al or Zn species crowd only each other (but for O beside a halide or oxide precursor), and that all the rest crowd each other. In DFT's layers those groups do crowd each other. The assumption stands in for a real layer's defects and for reactions on top of it, so the groups' amounts can add up to more than a real face holds. One further run has a single group. Where a layer was calculated in two cells, and its lone fragment binds more strongly in the wider one than in the narrower, that gain is left out, as is any smaller repulsion."}, "checks_against_measurements": ["This model missed our pass mark against published processes (70% of each outcome right, and temperatures within 50 K, better than guessing their median and 75% in order). So did an earlier version, whose cases guided its changes. It ran at its own doses, on flat faces, and is fitted to no case, but wasn't built blind to any. Growth counted, self-limited or not, at any temperature that the paper tried, unless one foreign solid stayed favoured. The figures are rev-vdW-DF2's. Its new cases are too few for a pass. Of 6 processes that grew the metal, it grew it in 3, but all of those are just old cases with one more dose. In 6 that grew an oxide or a nitride, it grew no metal, but nothing else either. For 7 precursors, its temperatures of decomposition were a mean 219 K from the published ones (42% of the absolute temperature; +162 K with its sign), or 120 K (23%; +40 K) if their carbon can become graphite, against 85 K for guessing their median. Many of the published ones are only upper bounds, and one is disputed. On the old cases, which are no test of the changes, it grew the metal in 19 of the 24 that did (RPBE in 4, and rev-vdW-DF2 in 2 if every adsorbate crowds every other), and wrongly in 3 of the 11 that didn't. It was off by 78 K (16%; +58 K) in 18 lowest reported temperatures of growth, against 47 K for guessing, and by 267 K (50%; +255 K) in 8 of decomposition, or 126 K (24%; +37 K) with graphite, against 86 K. Temperatures outside 50 to 650 °C count as those ends, and without graphite 9 of the 15 precursors didn't decompose below 650 °C. Most of the processes that grew the metal burn the ligands of Ru, Rh or Ir, and none confirms the model's growth from a chloride, or of a silicide or an aluminide.", "The model also missed our pass mark on published processes for Co, Cu, Ni, Pt, W and four nitrides, with no silicide or aluminide among them. They were listed beforehand, but the model was then changed after runs on closely related cycles, and a few weren't calculated. In rev-vdW-DF2 it grew the metal in 13 of 15 that did (7 if every adsorbate crowds every other, and 4 in RPBE), though two of those were only a Cu precursor's own decomposition. The count stayed at 13 until more of nitrogen's steps were added, which made it 14, but that came after these results had been seen, so the gain is no test. It grew the metal in just 2 of 12 more that had been set aside as poorer tests. It grew a conducting nitride in 2 of 10 that did, and only from 450 °C. Of 28 that gave an oxide, another nitride or nothing, it wrongly grew the conductor in 11 (4 with that crowding), and nothing in 14. With O₂ or O₃ as the only co-reactant, all 12 processes of Co, Cu, Ni and W really gave oxides, but it gave the metal in 7. It was off by a mean 122 K (23% of the absolute temperature; +89 K with its sign) in 11 lowest reported temperatures of growth, most of all on the nitrides, against 79 K for guessing their median. In 11 temperatures of decomposition, many only bounds and none on Cu or Ni, it was off by 264 K (51%; +264 K), or 135 K (26%; +84 K) with graphite, against 66 K. Those figures count as 650 °C the 2 that didn't grow below that, and the 7 that didn't decompose (1 with graphite).", "Against the tabulated enthalpies of 26 whole reactions of 12 precursors (halides, carbonyls and RuO₄), for each molecule of precursor, the mean absolute error was 1.57 eV (47% of the mean size) in rev-vdW-DF2, 1.59 (47%) in r²SCAN+rVV10, 1.94 (57%) in optB88-vdW and 1.76 (52%) in RPBE. Every one was too far uphill in every method, so the methods' spread doesn't show this error. VASP repeated three of them in all but RPBE, and was a further 0.05 to 0.36 eV uphill (2% to 13% of the error). In rev-vdW-DF2, 93 differences between them of over 0.3 eV (5.1 on average) were 15% off, and 95% had the right sign. So rev-vdW-DF2 missed our pass mark (0.5 eV and 15%). For 3 that burn two precursors' ligands, the mean absolute error was 5.53 eV (8.9% of the mean size) in rev-vdW-DF2, 4.46 (7.1%) in r²SCAN+rVV10, 5.67 (9.1%) in optB88-vdW and 4.88 (7.8%) in RPBE. So rev-vdW-DF2 missed our pass mark (the same).", "Against 15 barriers of small molecules on Ru, Rh, Ir and NiAl, derived from measurements (three are those of functionals that match molecular beams, one of them RPBE), the mean absolute error was 0.41 eV (46% of the mean size) in rev-vdW-DF2, 0.50 (55%) in r²SCAN+rVV10, 0.35 (39%) in optB88-vdW and 0.16 (18%) in RPBE. On average rev-vdW-DF2 put the 7 from the gas 0.56 eV (77%) too low, the 5 splittings on the surface 0.29 eV (31%) too low and the 3 recombinations 0.28 eV (22%) too high. In rev-vdW-DF2, 29 differences between them of over 0.2 eV (0.87 on average) were 58% off, and 86% had the right sign. So rev-vdW-DF2 missed our pass mark (0.2 eV and 25%, with differences under 50% off and 85% right in sign). RPBE met it. Trends between faces are barely tested. No measured case had a halogen, a precursor or a large ligand, or was on Mo or a silicide.", "Against 9 binding energies of H, O and small molecules on Ru, Rh and Ir, derived from measurements, the mean absolute error was 0.33 eV (29% of the mean size) in rev-vdW-DF2, 0.49 (43%) in r²SCAN+rVV10, 0.33 (29%) in optB88-vdW and 0.29 (25%) in RPBE. In rev-vdW-DF2, all of them were too strong. RPBE's error is mostly that of NH₃ and two alkanes, which it binds too weakly or not at all. In rev-vdW-DF2, 7 differences between them of over 0.2 eV (0.61 on average) were 25% off, and 100% had the right sign. So rev-vdW-DF2 missed our pass mark (0.2 eV and 25%, with differences under 50% off and 85% right in sign). Trends between faces are barely tested. No measured case had a halogen, a precursor or a large ligand, or was on Mo or a compound."], "this_network": {"fragments": 87, "steps": {"with a saddle": 135}, "layers": 17}, "how_steps_are_given": "Each functional's list is the reaction energy and the barrier (electronic, in eV), and log10 of the rate constant per second at 200, 300 and 400 °C. All are for the bare face, and count from reactants that lie apart, so crowding changes them. A rate is the constant times each reactant's coverage, and a landing's is for one site at its dose's pressure. The bonds and the prefactor are rev-vdW-DF2's, and the prefactor goes with the electronic barrier at 300 °C. The lists of fastest steps rank only scissions, chosen transfers and desorption, and not additions or most other reverse steps, which may be faster.", "cycle": {"simulation": "rev-vdW-DF2's at 400 °C", "outcome": "no growth of Ni, with solid C favoured", "route": "A closed route for one unit of film, which doesn't run at any useful rate. It's pieced together from the commonest steps in any of that simulation's cycles, with a preference for taking up a co-reactant and for ordinary by-products.", "net": {"reaction": "Ni(Me-amd)2(g) + 7 CH3CH2OH(g) → Ni(s) + 7 CH2CHOH(g) + 2 N2(g) + 8 CH4(g)", "electronic energy, and free energy at 200, 300 and 400 °C with each gas at 1 bar, in eV": {"rev-vdW-DF2": [1.92, -5.05, -6.3, -7.54], "r²SCAN+rVV10": [2.32, -4.65, -5.9, -7.14], "optB88-vdW": [1.73, -5.24, -6.49, -7.73], "RPBE": [-0.27, -7.24, -8.49, -9.73]}, "agreement": "The functionals agree on the sign at 300 °C, where they differ by up to 2.59 eV, or 38% of its mean size.", "by_other_methods": {"about": "Enthalpy at 298 K, partly from measurement. The gases and the solid's free atoms are in each method, in Gaussians, with rev-vdW-DF2's vibrations. The atoms condense by their elements' measured enthalpies of sublimation (CRC Handbook, 2000), and a compound forms from its elements in rev-vdW-DF2. It has no spin–orbit coupling, whose lowering of a heavy atom would put deposition further downhill. No rate or simulation uses it. Against the tabulated enthalpies of 12 reductions of gaseous halides and oxides by H₂, the mean absolute error was 0.46 eV (20% of the mean size) in ωB97M-V, 0.55 (23%) in ωB97M(2) and 0.35 (15%) in CCSD(T). So ωB97M-V missed our pass mark (0.5 eV and 15%). On the 26 reactions by which the slabs' methods were checked, the mean absolute error was 0.72 eV (21% of the mean size) in ωB97M-V, 0.85 (25%) in ωB97M(2) and 0.32 (9.4%) in CCSD(T). On the 3 that burn ligands, the mean absolute error was 1.68 eV (2.7% of the mean size) in ωB97M-V, 1.68 (2.7%) in ωB97M(2) and 0.32 (2.1%) in CCSD(T) (on the 1 that gave a value). No scored case had Rh or Ir. The double hybrid ωB97M(2) can break down on Ni and Co complexes: it gives 4.0 eV for Ni(CO)4 → Ni + 4 CO, over twice CCSD(T)'s 1.9. No scored case had Co.", "enthalpy_at_25_°C_eV": {"CCSD(T)": 0.71, "ωB97M-V": 0.4, "ωB97M(2)": 1.24}}}, "doses": [{"dose": "Ni(Me-amd)2", "sum": "Ni(Me-amd)2(g) + 14 CHC* → Ni(s) + 2 N2(g) + 8 CH4(g) + 14 C2*", "steps": [{"step": "Ni(Me-amd)2(g) → Ni(Me-amd)2*", "rev-vdW-DF2": [-3.37, 0.0, 3.7, 3.7, 3.7], "r²SCAN+rVV10": [-3.81, 0.0, 3.7, 3.7, 3.7], "optB88-vdW": [-3.37, 0.0, 3.7, 3.7, 3.7], "RPBE": [0.29, 0.29, -11.0, -10.4, -9.9]}, {"step": "Ni(Me-amd)2* → Ni(CH3NC(CH3)NCH2)(Me-amd)* + H*", "rev-vdW-DF2": [-0.22, 0.6, 8.1, 9.0, 9.6], "r²SCAN+rVV10": [-0.15, 0.65, 7.5, 8.5, 9.2], "optB88-vdW": [-0.14, 0.7, 7.0, 8.1, 8.9], "RPBE": [-0.05, 0.75, 6.5, 7.7, 8.5], "bonds_at_the_saddle": "C–H 1.52 Å", "log10_prefactor": 14.3}, {"step": "Ni(CH3NC(CH3)NCH2)(Me-amd)* → Ni(Me-amd)* + CH3NC(CH3)NCH2*", "note": "Its top is the highest of several saddles.", "rev-vdW-DF2": [0.31, 0.99, 4.6, 6.4, 7.7], "r²SCAN+rVV10": [0.08, 0.76, 7.0, 8.5, 9.5], "optB88-vdW": [0.18, 0.97, 4.9, 6.7, 7.9], "RPBE": [-0.65, 0.55, 9.3, 10.3, 11.1], "bonds_at_the_saddle": "Ni–N 2.63 Å", "log10_prefactor": 15.2}, {"step": "Ni(Me-amd)* → Ni* + Me-amd*", "rev-vdW-DF2": [0.19, 0.41, 8.8, 9.5, 10.0], "r²SCAN+rVV10": [0.18, 0.51, 7.7, 8.6, 9.3], "optB88-vdW": [0.21, 0.4, 8.9, 9.6, 10.1], "RPBE": [0.19, 0.33, 9.6, 10.2, 10.6], "bonds_at_the_saddle": "Ni–N 3.47 Å", "log10_prefactor": 13.1}, {"step": "Me-amd* → CH3NC(CH3)NCH2* + H*", "rev-vdW-DF2": [-0.19, 0.55, 8.7, 9.5, 10.1], "r²SCAN+rVV10": [-0.1, 0.64, 7.8, 8.7, 9.4], "optB88-vdW": [-0.12, 0.65, 7.6, 8.6, 9.3], "RPBE": [-0.04, 0.69, 7.3, 8.3, 9.1], "bonds_at_the_saddle": "C–H 1.52 Å", "log10_prefactor": 14.4}, {"step": "CH3NC(CH3)NCH2* → CH3NC(CH3)NCH* + H*", "times": "2", "rev-vdW-DF2": [-0.09, 0.57, 8.6, 9.4, 10.0], "r²SCAN+rVV10": [-0.03, 0.6, 8.2, 9.1, 9.8], "optB88-vdW": [0.01, 0.68, 7.4, 8.5, 9.2], "RPBE": [0.04, 0.68, 7.4, 8.5, 9.2], "bonds_at_the_saddle": "C–H 1.62 Å", "log10_prefactor": 14.4}, {"step": "CH3NC(CH3)NCH* → CH3NC(CH3)NC* + H*", "times": "2", "rev-vdW-DF2": [-0.38, 0.49, 9.2, 9.9, 10.4], "r²SCAN+rVV10": [-0.22, 0.64, 7.6, 8.6, 9.3], "optB88-vdW": [-0.38, 0.5, 9.0, 9.8, 10.3], "RPBE": [-0.53, 0.31, 11.1, 11.5, 11.7], "bonds_at_the_saddle": "C–H 1.45 Å", "log10_prefactor": 14.2}, {"step": "CH3NC(CH3)NC* → CH2NC(CH3)NC* + H*", "times": "2", "rev-vdW-DF2": [0.06, 0.78, 5.8, 6.9, 7.8], "r²SCAN+rVV10": [0.16, 0.83, 5.2, 6.5, 7.4], "optB88-vdW": [0.13, 0.89, 4.6, 6.0, 6.9], "RPBE": [0.33, 1.03, 3.2, 4.8, 5.9], "bonds_at_the_saddle": "C–H 1.54 Å", "log10_prefactor": 13.8}, {"step": "CH2NC(CH3)NC* → CHNC(CH3)NC* + H*", "times": "2", "rev-vdW-DF2": [-0.18, 0.5, 9.0, 9.7, 10.2], "r²SCAN+rVV10": [-0.24, 0.44, 9.7, 10.3, 10.7], "optB88-vdW": [-0.07, 0.62, 7.7, 8.7, 9.4], "RPBE": [-0.06, 0.67, 7.2, 8.3, 9.0], "bonds_at_the_saddle": "C–H 1.64 Å", "log10_prefactor": 14.1}, {"step": "CHNC(CH3)NC* → CNC(CH3)NC* + H*", "times": "2", "rev-vdW-DF2": [-0.72, 0.18, 13.0, 13.1, 13.1], "r²SCAN+rVV10": [-0.7, 0.17, 13.0, 13.1, 13.1], "optB88-vdW": [-0.7, 0.22, 12.5, 12.8, 12.9], "RPBE": [-0.85, 0.03, 13.0, 13.1, 13.1], "bonds_at_the_saddle": "C–H 1.44 Å", "log10_prefactor": 14.6}, {"step": "CNC(CH3)NC* → CNC(CH2)NC* + H*", "times": "2", "rev-vdW-DF2": [0.64, 1.73, -4.0, -1.2, 0.9], "r²SCAN+rVV10": [0.63, 1.79, -4.7, -1.7, 0.4], "optB88-vdW": [0.65, 1.74, -4.2, -1.3, 0.8], "RPBE": [0.76, 2.08, -7.8, -4.3, -1.8], "bonds_at_the_saddle": "C–H 1.83 Å", "log10_prefactor": 14.0}, {"step": "CNC(CH2)NC* → CH2CNC* + CN*", "times": "2", "rev-vdW-DF2": [0.76, 1.44, -1.5, 1.1, 2.8], "r²SCAN+rVV10": [0.4, 1.38, -0.8, 1.6, 3.3], "optB88-vdW": [0.84, 1.5, -2.1, 0.6, 2.4], "RPBE": [1.3, 1.95, -6.9, -3.4, -0.9], "bonds_at_the_saddle": "C–N 1.92 Å", "log10_prefactor": 13.8}, {"step": "CH2CNC* → CH2C* + CN*", "times": "2", "rev-vdW-DF2": [-0.59, 0.42, 9.3, 10.0, 10.6], "r²SCAN+rVV10": [-0.79, 0.41, 9.4, 10.2, 10.7], "optB88-vdW": [-0.61, 0.4, 9.5, 10.2, 10.7], "RPBE": [-0.59, 0.4, 9.5, 10.3, 10.8], "bonds_at_the_saddle": "N–C 1.84 Å", "log10_prefactor": 13.7}, {"step": "CH2C* → CHC* + H*", "times": "2", "rev-vdW-DF2": [-0.03, 0.84, 5.4, 6.7, 7.6], "r²SCAN+rVV10": [-0.11, 0.75, 6.3, 7.5, 8.3], "optB88-vdW": [0.08, 0.96, 4.1, 5.6, 6.7], "RPBE": [0.16, 1.01, 3.6, 5.2, 6.4], "bonds_at_the_saddle": "C–H 1.34 Å", "log10_prefactor": 14.1}, {"step": "CHC* → CH* + C*", "times": "2", "rev-vdW-DF2": [0.44, 1.3, -0.6, 1.7, 3.4], "r²SCAN+rVV10": [0.66, 1.51, -2.8, -0.1, 1.8], "optB88-vdW": [0.42, 1.31, -0.7, 1.6, 3.3], "RPBE": [0.5, 1.35, -1.1, 1.3, 3.1], "bonds_at_the_saddle": "C–C 1.96 Å", "log10_prefactor": 13.2}, {"step": "CHC* → C2* + H*", "times": "14", "rev-vdW-DF2": [0.51, 1.3, 1.0, 3.1, 4.7], "r²SCAN+rVV10": [0.42, 1.28, 1.2, 3.3, 4.8], "optB88-vdW": [0.53, 1.35, 0.4, 2.6, 4.2], "RPBE": [0.57, 1.35, 0.4, 2.7, 4.3], "bonds_at_the_saddle": "C–H 1.46 Å", "log10_prefactor": 14.5}, {"step": "CN* → C* + N*", "times": "4", "rev-vdW-DF2": [0.42, 1.86, -6.9, -3.5, -1.1], "r²SCAN+rVV10": [0.78, 2.25, -11.0, -6.9, -4.0], "optB88-vdW": [0.45, 1.9, -7.3, -3.9, -1.4], "RPBE": [0.55, 1.95, -7.8, -4.2, -1.7], "bonds_at_the_saddle": "C–N 1.88 Å", "log10_prefactor": 12.9}, {"step": "C* + H* → CH*", "times": "6", "rev-vdW-DF2": [-0.43, 0.87, 4.6, 6.2, 7.3], "r²SCAN+rVV10": [-0.42, 0.85, 4.8, 6.3, 7.5], "optB88-vdW": [-0.48, 0.88, 4.5, 6.1, 7.3], "RPBE": [-0.58, 0.85, 4.7, 6.3, 7.4], "bonds_at_the_saddle": "C–H 1.73 Å", "log10_prefactor": 13.8}, {"step": "CH* + H* → CH2*", "times": "8", "rev-vdW-DF2": [0.38, 0.66, 6.4, 7.7, 8.6], "r²SCAN+rVV10": [0.29, 0.65, 6.6, 7.9, 8.7], "optB88-vdW": [0.36, 0.67, 6.3, 7.6, 8.5], "RPBE": [0.33, 0.65, 6.6, 7.9, 8.7], "bonds_at_the_saddle": "C–H 1.67 Å", "log10_prefactor": 13.6}, {"step": "CH2* + H* → CH3*", "times": "8", "rev-vdW-DF2": [-0.02, 0.63, 6.8, 8.0, 8.9], "r²SCAN+rVV10": [-0.12, 0.62, 6.9, 8.1, 8.9], "optB88-vdW": [-0.07, 0.63, 6.8, 8.0, 8.9], "RPBE": [-0.12, 0.61, 7.0, 8.2, 9.0], "bonds_at_the_saddle": "C–H 1.74 Å", "log10_prefactor": 13.5}, {"step": "CH3* + H* → CH4*", "times": "8", "rev-vdW-DF2": [0.14, 0.92, 4.3, 6.1, 7.4], "r²SCAN+rVV10": [0.25, 1.09, 2.4, 4.6, 6.1], "optB88-vdW": [-0.02, 0.85, 5.0, 6.7, 7.9], "RPBE": [-0.42, 0.72, 6.4, 7.8, 8.9], "bonds_at_the_saddle": "C–H 1.56 Å", "log10_prefactor": 14.1}, {"step": "CH4* → CH4(g)", "times": "8", "rev-vdW-DF2": [0.13, 0.13, 11.5, 11.5, 11.5], "r²SCAN+rVV10": [0.16, 0.16, 11.1, 11.2, 11.3], "optB88-vdW": [0.17, 0.17, 11.0, 11.1, 11.2], "RPBE": [-0.08, 0.0, 13.0, 13.1, 13.0], "log10_prefactor": 12.7}, {"step": "2 N* → N2*", "times": "2", "rev-vdW-DF2": [0.0, 1.95, -6.9, -3.3, -0.8], "r²SCAN+rVV10": [-0.1, 2.0, -7.4, -3.7, -1.1], "optB88-vdW": [-0.09, 1.96, -7.0, -3.4, -0.8], "RPBE": [-0.5, 1.91, -6.5, -2.9, -0.5], "bonds_at_the_saddle": "N–N 1.73 Å", "log10_prefactor": 13.9}, {"step": "N2* → N2(g)", "times": "2", "rev-vdW-DF2": [0.53, 0.53, 10.0, 10.9, 11.4], "r²SCAN+rVV10": [0.59, 0.59, 9.5, 10.4, 11.0], "optB88-vdW": [0.53, 0.53, 10.0, 10.9, 11.4], "RPBE": [0.09, 0.09, 13.0, 13.1, 13.1], "log10_prefactor": 15.6}, {"step": "Ni* → Ni(s)", "reaction_energy_eV": {"rev-vdW-DF2": -1.17, "r²SCAN+rVV10": -1.26, "optB88-vdW": -1.11, "RPBE": -1.05}}]}, {"dose": "CH3CH2OH", "sum": "7 CH3CH2OH(g) + 14 C2* → 7 CH2CHOH(g) + 14 CHC*", "steps": [{"step": "CH3CH2OH(g) → CH3CH2OH*", "times": "7", "rev-vdW-DF2": [-0.65, 0.0, 5.1, 5.0, 5.0], "r²SCAN+rVV10": [-0.83, 0.0, 5.1, 5.0, 5.0], "optB88-vdW": [-0.73, 0.0, 5.1, 5.0, 5.0], "RPBE": [0.07, 0.07, 0.4, 0.8, 1.0]}, {"step": "CH3CH2OH* → CH3CHOH* + H*", "times": "7", "rev-vdW-DF2": [0.07, 0.77, 6.4, 7.5, 8.3], "r²SCAN+rVV10": [0.12, 0.95, 4.4, 5.9, 6.9], "optB88-vdW": [0.15, 0.87, 5.3, 6.6, 7.6], "RPBE": [0.38, 0.88, 5.2, 6.5, 7.5], "bonds_at_the_saddle": "C–H 1.60 Å", "log10_prefactor": 14.3}, {"step": "CH3CHOH* → CH2CHOH* + H*", "times": "7", "rev-vdW-DF2": [-0.29, 0.48, 9.4, 10.0, 10.5], "r²SCAN+rVV10": [-0.29, 0.49, 9.3, 10.0, 10.4], "optB88-vdW": [-0.14, 0.63, 7.8, 8.7, 9.3], "RPBE": [-0.07, 0.72, 6.9, 7.9, 8.7], "bonds_at_the_saddle": "C–H 1.46 Å", "log10_prefactor": 14.3}, {"step": "CH2CHOH* → CH2CHOH(g)", "times": "7", "rev-vdW-DF2": [1.07, 1.07, 5.9, 7.8, 9.2], "r²SCAN+rVV10": [1.24, 1.24, 4.2, 6.4, 8.0], "optB88-vdW": [0.99, 0.99, 6.7, 8.5, 9.8], "RPBE": [0.09, 0.09, 13.0, 13.1, 13.1], "log10_prefactor": 17.3}, {"step": "C2* + H* → CHC*", "times": "14", "rev-vdW-DF2": [-0.51, 0.79, 5.5, 6.9, 7.9], "r²SCAN+rVV10": [-0.42, 0.86, 4.7, 6.3, 7.4], "optB88-vdW": [-0.53, 0.82, 5.1, 6.6, 7.6], "RPBE": [-0.57, 0.78, 5.6, 7.0, 7.9], "bonds_at_the_saddle": "C–H 1.46 Å", "log10_prefactor": 13.8}]}]}, "competing_reactions": {"fastest_steps_of_each_reactant_and_ligand": {"Ni(Me-amd)2*": [{"step": "Ni(Me-amd)2* → Ni(CH3NC(CH3)NCH2)(Me-amd)* + H*", "values": "as above"}, {"step": "Ni(Me-amd)2* → Ni(Me-amd)* + Me-amd*", "rev-vdW-DF2": [0.27, 0.94, 5.5, 7.3, 8.5], "r²SCAN+rVV10": [0.03, 0.78, 7.2, 8.7, 9.7], "optB88-vdW": [0.16, 0.85, 6.5, 8.1, 9.2], "RPBE": [-0.67, 0.32, 12.1, 12.7, 13.1], "bonds_at_the_saddle": "Ni–N 2.97 Å", "log10_prefactor": 15.6}, {"step": "Ni(Me-amd)2* + H* → Ni(Me-amd)* + HMe-amd*", "note": "Its top is the highest of several saddles.", "rev-vdW-DF2": [0.55, 1.54, -0.5, 2.4, 4.4], "r²SCAN+rVV10": [0.49, 1.59, -1.0, 2.0, 4.0], "optB88-vdW": [0.45, 1.5, -0.1, 2.7, 4.7], "RPBE": [-0.2, 1.07, 4.5, 6.5, 7.9], "bonds_at_the_saddle": "Ni–N 1.96 Å, N–H 1.43 Å", "log10_prefactor": 15.9}, {"step": "Ni(Me-amd)2* → Ni(Me-amd)2(g)", "rev-vdW-DF2": [3.37, 3.37, -11.2, -5.0, -0.6], "r²SCAN+rVV10": [3.81, 3.81, -15.9, -8.9, -4.0], "optB88-vdW": [3.37, 3.37, -11.2, -5.0, -0.7], "RPBE": [-0.29, 0.0, 13.0, 13.1, 13.1], "log10_prefactor": 24.6}], "CH3CH2OH*": [{"step": "CH3CH2OH* → CH3CH2OH(g)", "rev-vdW-DF2": [0.65, 0.65, 9.9, 10.9, 11.6], "r²SCAN+rVV10": [0.83, 0.83, 8.0, 9.4, 10.3], "optB88-vdW": [0.73, 0.73, 9.1, 10.3, 11.1], "RPBE": [-0.07, 0.0, 13.0, 13.1, 13.1], "log10_prefactor": 16.7}, {"step": "Me-amd* + CH3CH2OH* → HMe-amd* + CH3CH2O*", "rev-vdW-DF2": [-0.35, 0.19, 10.4, 10.5, 10.5], "r²SCAN+rVV10": [-0.41, 0.32, 9.0, 9.3, 9.5], "optB88-vdW": [-0.32, 0.2, 10.2, 10.3, 10.4], "RPBE": [0.11, 0.68, 5.2, 6.2, 6.9], "bonds_at_the_saddle": "O–H 1.22 Å, N–H 1.29 Å", "log10_prefactor": 12.1}, {"step": "CH3CH2OH* → CH3CHOH* + H*", "values": "as above"}], "Me-amd*": [{"step": "Me-amd* + CH3CH2OH* → HMe-amd* + CH3CH2O*", "values": "as above"}, {"step": "Me-amd* → CH3NC(CH3)NCH2* + H*", "values": "as above"}]}, "the_precursor_alone": {"about": "One dose and purge of the precursor on the clean face at 400 °C, in rev-vdW-DF2's simulation.", "gases_given_off_less_taken_up_per_nm2": {"H2(g)": 17, "HCN(g)": 9.5, "Ni(Me-amd)2(g)": -2.4, "C2H2(g)": 0.02}, "left_on_each_nm2": {"C2*": 4.7, "C*": 0.093}, "one_of_its_routes": "Ni(Me-amd)2(g) → Ni(s) + 4 HCN(g) + 7 H2(g) + 2 C2*", "steps": [{"step": "Ni(Me-amd)2(g) → Ni(Me-amd)2*", "values": "as above"}, {"step": "Ni(Me-amd)2* → Ni(CH3NC(CH3)NCH2)(Me-amd)* + H*", "values": "as above"}, {"step": "Ni(CH3NC(CH3)NCH2)(Me-amd)* → Ni(Me-amd)* + CH3NC(CH3)NCH2*", "values": "as above"}, {"step": "Ni(Me-amd)* → Ni* + Me-amd*", "values": "as above"}, {"step": "Me-amd* → CH3NC(CH3)NCH2* + H*", "values": "as above"}, {"step": "CH3NC(CH3)NCH2* → CH3NC(CH3)NCH* + H*", "times": "2", "values": "as above"}, {"step": "CH3NC(CH3)NCH* → CH3NC(CH3)NC* + H*", "times": "2", "values": "as above"}, {"step": "CH3NC(CH3)NC* → CH2NC(CH3)NC* + H*", "times": "2", "values": "as above"}, {"step": "CH2NC(CH3)NC* → CHNC(CH3)NC* + H*", "times": "2", "values": "as above"}, {"step": "CHNC(CH3)NC* → CNC(CH3)NC* + H*", "times": "2", "values": "as above"}, {"step": "CNC(CH3)NC* → CNC(CH2)NC* + H*", "times": "2", "values": "as above"}, {"step": "CNC(CH2)NC* → CH2CNC* + CN*", "times": "2", "values": "as above"}, {"step": "CH2CNC* → CH2C* + CN*", "times": "2", "values": "as above"}, {"step": "CH2C* → CHC* + H*", "times": "2", "values": "as above"}, {"step": "CHC* → C2* + H*", "times": "2", "values": "as above"}, {"step": "CN* + H* → HCN*", "times": "4", "rev-vdW-DF2": [-0.07, 1.0, 3.3, 5.2, 6.5], "r²SCAN+rVV10": [0.06, 1.1, 2.3, 4.3, 5.7], "optB88-vdW": [-0.07, 1.02, 3.1, 5.0, 6.3], "RPBE": [-0.09, 1.0, 3.3, 5.2, 6.5], "bonds_at_the_saddle": "C–H 1.66 Å", "log10_prefactor": 13.9}, {"step": "HCN* → HCN(g)", "times": "4", "rev-vdW-DF2": [1.7, 1.7, -0.9, 2.2, 4.3], "r²SCAN+rVV10": [1.92, 1.92, -3.2, 0.3, 2.7], "optB88-vdW": [1.55, 1.55, 0.7, 3.5, 5.4], "RPBE": [0.83, 0.83, 8.3, 9.8, 10.8], "log10_prefactor": 17.1}, {"step": "2 H* → H2*, with no saddle by assumption", "times": "7", "note": "Many starts of H2* fell apart as they relaxed on the learned potential PET-MAD, so the simulation lets it split and rejoin with no saddle, beside any path that has one. DFT didn't test that.", "reaction_energy_eV": {"rev-vdW-DF2": 0.82, "r²SCAN+rVV10": 0.85, "optB88-vdW": 0.79, "RPBE": 0.76}}, {"step": "H2* → H2(g)", "times": "7", "rev-vdW-DF2": [0.26, 0.26, 11.8, 12.2, 12.4], "r²SCAN+rVV10": [0.35, 0.35, 10.9, 11.4, 11.7], "optB88-vdW": [0.2, 0.2, 12.5, 12.7, 12.9], "RPBE": [0.0, 0.0, 13.0, 13.1, 13.1], "log10_prefactor": 14.4}, {"step": "Ni* → Ni(s)", "values": "as above"}]}, "by_thermodynamics": {"about": "Each reactant's most favourable overall reaction by itself or with the film, whatever its rate, among the calculated solids and this network's gases, by rev-vdW-DF2's free energy at 300 °C.", "Ni(Me-amd)2": {"reaction": "Ni(Me-amd)2(g) → Ni(s) + 7/2 C(s) + 2 N2(g) + 9/2 CH4(g)", "electronic energy, and free energy at 200, 300 and 400 °C with each gas at 1 bar, in eV": {"rev-vdW-DF2": [-3.62, -7.42, -8.11, -8.79], "r²SCAN+rVV10": [-3.66, -7.45, -8.15, -8.83], "optB88-vdW": [-3.75, -7.54, -8.24, -8.92], "RPBE": [-4.39, -8.19, -8.88, -9.56]}, "agreement": "The functionals agree on the sign at 300 °C, where they differ by up to 0.77 eV, or 9% of its mean size."}, "CH3CH2OH": {"reaction": "CH3CH2OH(g) → 1/2 CO2(g) + 3/2 CH4(g)", "electronic energy, and free energy at 200, 300 and 400 °C with each gas at 1 bar, in eV": {"rev-vdW-DF2": [-0.68, -1.36, -1.48, -1.6], "r²SCAN+rVV10": [-0.68, -1.36, -1.48, -1.6], "optB88-vdW": [-0.71, -1.4, -1.52, -1.63], "RPBE": [-0.92, -1.61, -1.72, -1.84]}, "agreement": "The functionals agree on the sign at 300 °C, where they differ by up to 0.24 eV, or 15% of its mean size."}}, "decomposition_in_the_gas": {"method": "Single points in Gaussian bases in our DFT code, on PBE0-D3(BJ) structures, for the single steps that a search with the learned potential OrbMol-v2 found likeliest. Saddles have transition-state theory's rates, and bonds that break without one a ceiling, from rejoining at every collision. The rates are for 10 Pa of the vapour in 100 Pa of N2, and are forward ones alone, so less is lost where the products rejoin. Surfaces, chains and routes of several steps aren't counted, and can be far faster. Against 5 measured rates of silanes' and aluminium alkyls' eliminations at high pressure, the rates were off by a mean factor of 18.1 in ωB97M-V, 19.8 in PBE0-D3(BJ) and 86.0 in r²SCAN-D4. As free-energy barriers, in ωB97M-V, 8 differences between them of over 0.2 eV (0.68 on average) were 29% off, and 100% had the right sign. So ωB97M-V missed our pass mark (tenfold, with differences under 50% off and 85% right in sign). No transition metal's rate was checked, nor the slowing at low pressure. These rates aren't in the simulation.", "Ni(Me-amd)2": {"fastest_at_400_°C": "Ni(Me-amd)2 → NiH(Me-amd) + CH3NC(CH3)NCH2", "doubts": ["Some of these results are doubtful; see the notes after them."], "log10 of a ceiling on the calculated channels' forward rate per second at 200, 300 and 400 °C": {"ωB97M-V": [-7.4, -2.3, 1.3], "PBE0-D3(BJ)": [-8.8, -3.4, 0.4], "r²SCAN-D4": [-7.5, -3.5, -0.3], "ωB97M(2)": [-10.5, -4.7, -1.8], "CCSD(T)": [-9.3, -5.1, -1.8]}, "notes_on_the_results": {"doubts": ["The fastest channel, Ni(Me-amd)2 → NiH(Me-amd) + CH3NC(CH3)NCH2, needs a change of spin, so its real rate may be lower by many powers of ten.", "ωB97M-V's energy of Ni(Me-amd)2 → NiH(Me-amd) + CH3NC(CH3)NCH2 is 43 kJ/mol below CCSD(T)'s 326 (both electronic), so the main value is unsure.", "The energy of Ni(Me-amd)2 → NiH(Me-amd) + CH3NC(CH3)NCH2 by ωB97M(2) lies 43 kJ/mol outside the other functionals' 283 to 305 (all electronic). Either side may be wrong."]}}, "CH3CH2OH": {"fastest_at_400_°C": "CH3CH2OH → C2H4 + H2O", "log10 of the calculated channels' forward rate per second at 200, 300 and 400 °C": {"ωB97M-V": [-16.4, -11.2, -7.5], "PBE0-D3(BJ)": [-16.1, -10.9, -7.2], "r²SCAN-D4": [-14.7, -9.7, -6.2], "ωB97M(2)": [-16.9, -11.6, -7.8], "CCSD(T)": [-17.1, -11.8, -7.9]}}}}, "simulated_growth": {"about": "Simulated every 25 °C. Growth is the metal's atoms a nm² in the last cycle, and counts from 0.15. It's unlimited, as in chemical vapour deposition, if it's over 30 or if a dose of the precursor by itself still deposits over a quarter as much after 200 to 1,900 s of it, on the shared steps, which lack any traps or routes that this cycle's add. That deposit may then still be changing, by tenfold or more. What one reactant deposits otherwise is named at about that share, and etching is a net loss of the metal. Such rates assume an endless supply of gas. Self-limited growth needn't be saturated, since the cycle may clear the residues that stop a reactant by itself. A window is where growth is self-limited, the metal's share of the deposit is within 9 at.% of the film's, the precursor doesn't go on depositing with its residues, and no foreign solid is named. One is named only if it's favoured at the end of every dose (in unlimited growth, of the precursor's), among the elements and the incomplete set of compounds, nearly all binary, that were calculated. The face also has to hold over one atom a nm² of each of its foreign elements, even if only in whole ligands, so a solid may be favoured within a window too. Of several, the one that gains most for each of its atoms is named, though another may be more stable. All four functionals put every checked deposition from a halide, a carbonyl or RuO4 too far uphill, by about half of its enthalpy's mean size, so a lack of growth, or etching, may be false even where they agree.", "doubt": "With no Hubbard U, rev-vdW-DF2 forms NiO from its elements with a static energy of -1.50 eV, 40% less in size than r²SCAN+rVV10's -2.51, so it may miss an oxide. The precursor's carbon has no sink in the model's main runs, so any that stays shuts the face, and limits the growth by assumption. A lack of deposition by the precursor alone, or a window's upper end, is therefore no sign that it's stable. In the other limit, if its carbon can also become graphite with no barrier, which may be too easy, the precursor alone first goes on depositing at 300 °C in rev-vdW-DF2. Only bare C atoms and chains become graphite, so any other fragments can jam the face, and delay that by over 100 K.", "rev-vdW-DF2": {"outcomes": {"50 to 650 °C": "no growth of Ni, with solid C favoured"}, "°C": [100, 150, 200, 250, 300, 350, 400], "Ni in a cycle": [0, 0, 0, 0, 0, 0, 0], "Ni from the precursor alone, with no sink for its carbon": [0, 0, 0, 0, 0, 0, 0], "Ni from the precursor alone, if its residues can form solids, and its carbon graphite, with no barrier": [0, 0, 0, 0.014, 0.46, 2.5, 13], "C left in broken ligands by its first dose": [12, 12, 12, 12, 11, 7.5, 9.5], "at_400_°C_where_the_cycles_give_no_growth": {"left_on_each_nm2": {"C2*": 4.7, "C*": 0.093}, "most_limiting_step": "C2H2* → C2H2(g), in the dose and purge of CH3CH2OH. Its barrier on the bare face is 2.83 eV. Made ten times faster both ways, it raises the growth a few cycles later from 0.0031 to 0.018, the most of 30 tried that pile up no residue. Over the last 20 of 200 more cycles the mean growth is 0.018 with that haste, and 0.0031 without."}}, "r²SCAN+rVV10": {"outcomes": {"50 °C": "no growth of Ni", "75 to 650 °C": "no growth of Ni, with solid C favoured"}, "°C": [100, 150, 200, 250, 300, 350, 400], "Ni in a cycle": [0, 0, 0, 0, 0, 0, 0], "Ni from the precursor alone, with no sink for its carbon": [0, 0, 0, 0, 0, 0, 0], "Ni from the precursor alone, if its residues can form solids, and its carbon graphite, with no barrier": [0, 0, 0, 0.0083, 0.18, 1.8, 8.4], "C left in broken ligands by its first dose": [15, 15, 15, 14, 12, 9.0, 9.4], "at_400_°C_where_the_cycles_give_no_growth": {"left_on_each_nm2": {"C2*": 4.7}, "most_limiting_step": "C2H2* → C2H2(g), in the dose and purge of CH3CH2OH. Its barrier on the bare face is 2.99 eV. Made ten times faster both ways, it raises the growth a few cycles later from 0.00048 to 0.0034, the most of 27 tried that pile up no residue. Over the last 20 of 200 more cycles the mean growth is 0.0037 with that haste, and 0.00048 without."}}, "optB88-vdW": {"outcomes": {"50 to 525 °C": "no growth of Ni, with solid C favoured", "550 to 650 °C": "self-limited growth, with solid C favoured"}, "°C": [100, 150, 200, 250, 300, 350, 400], "Ni in a cycle": [0, 0, 0, 0, 0.005, 0.01, 0.023], "Ni from the precursor alone, with no sink for its carbon": [0, 0, 0, 0, 0.017, 0, 0], "Ni from the precursor alone, if its residues can form solids, and its carbon graphite, with no barrier": [0, 0, 0, 0.0057, 0.35, 2.0, 8.5], "C left in broken ligands by its first dose": [12, 12, 12, 12, 11, 7.1, 9.4], "at_400_°C_where_the_cycles_give_no_growth": {"left_on_each_nm2": {"C2*": 4.7, "C*": 0.14}, "most_limiting_step": "C2H2* → C2H2(g), in the dose and purge of Ni(Me-amd)2. Its barrier on the bare face is 2.65 eV. Made ten times faster both ways, it raises the growth a few cycles later from 0.023 to 1, the most of 28 tried that pile up no residue. Over the last 20 of 200 more cycles the mean growth is 1 with that haste, and 0.023 without."}}, "RPBE": {"outcomes": {"50 to 650 °C": "no growth of Ni"}, "°C": [100, 150, 200, 250, 300, 350, 400], "Ni in a cycle": [0, 0, 0, 0, 0, 0, 0], "Ni from the precursor alone, with no sink for its carbon": [0, 0, 0, 0, 0, 0, 0], "Ni from the precursor alone, if its residues can form solids, and its carbon graphite, with no barrier": [0, 0, 0, 0, 0, 0, 0], "C left in broken ligands by its first dose": [0, 0, 0, 0, 0, 0, 0], "at_400_°C_where_the_cycles_give_no_growth": {"left_on_each_nm2": {}}}, "rev-vdW-DF2, if every adsorbate crowds every other": {"50 to 650 °C": "no growth of Ni, with solid C favoured"}}, "one_simulated_cycle": {"about": "Cycle 7 of rev-vdW-DF2's simulation at 400 °C, on each nm². Only the largest amounts are given.", "doses": [{"dose": "Ni(Me-amd)2", "gases_given_off_less_taken_up": {"H2(g)": 0.022, "HCN(g)": 0.012}, "left_after_its_purge": {"C2*": 4.7, "C*": 0.094}}, {"dose": "CH3CH2OH", "gases_given_off_less_taken_up": {"CH3CH2OH(g)": -0.2, "H2(g)": 0.19, "CH3CHO(g)": 0.11, "CH2CHOH(g)": 0.09}, "left_after_its_purge": {"C2*": 4.7, "C*": 0.093}}]}, "simulated_window_up_to_400_°C": {"rev-vdW-DF2": "none", "r²SCAN+rVV10": "none", "optB88-vdW": "none", "RPBE": "none", "agreement": "No functional has one.", "rev-vdW-DF2, if every adsorbate crowds every other": "none"}}